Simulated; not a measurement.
{"material": "amorphous SiO₂/largely crystalline HfO₂ with an oxide layer of La, at 3.6×10¹⁴ cations/cm²", "family": "thinner and thicker dipole layers between amorphous silica and largely crystalline hafnia", "design": {"dopant": "La", "codopant": null, "share": 50, "cations": 4}, "added_cations_1e14_per_cm2": {"La": 3.63}, "method": "Learned potentials made this structure. NEP89 quenched the two films, and PET-MAD relaxed them, and then, with every mass set to 25 u, melted the middle of the stack at 5000 K, held it at 3200 K for 4.5 ps, cooled it to 1400 K in 9 ps and then to 100 K, and relaxed it. r²SCAN at 500 eV (PAW, Γ point, dipole correction) then relaxed it for up to 12 steps, towards 0.12 eV/Å. Atoms tagged 0 stayed where the potentials put them, and those tagged 2 moved as one body. The undoped stacks' and crystalline oxides' values were calculated beforehand in the DFT code, with the same PAW files. A threshold shift is the vacuum step of a blank, which is the same stack with a layer of HfO₂, less this stack's. The blank's layer has as many cations as this one. What HSE06 adds to the blank is taken from a blank with eight. No cell was tested for whether bonds still join the silica to the hafnia.", "check_against_measurements": "At this dose the method failed its check. With La, Al and Y, mean shifts from the blank were 0.165 V off, where predicting no shift gives 0.166, though the three came out in the measured order. From the stack with no layer, which wasn't the check's zero, they were 0.05 V off. The measured values were interpolated or scaled from other doses, and the other elements and quantities are unchecked at this one. Measured with La alone, in other stacks: −55 mV for each 10¹⁴/cm² (Suarez-Segovia et al., IEEE Electron Device Letters), and −0.35 V from a cap of unknown dose (Sato et al., VLSI Symposium 2008).", "limits": "There is no silicon channel, gate metal or fixed charge, and the layer was put at the interface by hand. The potentials have no explicit long-range electrostatics. PET-MAD's energies favour large dipoles more than r²SCAN's do, so it probably exaggerates differences between layers. The slab's free faces can set its gap. The melt's height is fixed by an assumed volume for each oxide, which the added thickness mostly repeats.", "note": "This is one small glass. Its step scatters from glass to glass by 0.6 to 1.2 V, depending on the layer, so only the mean of many is a prediction. A state's shares are as the DFT code divides it among the atoms, and another division would give other shares.", "zero_of_the_shifts": "The blank only adds HfO₂ to HfO₂, which should shift nothing, yet its vacuum step lies 0.21 ± 0.05 V from that of the stack with no layer, for an unknown cause. So the zero of these shifts is unsure by about that much, and those from the blank were mostly more negative than the measured ones.", "threshold_shift_of_all_cells_V": {"mean": -0.358, "standard_error": 0.069, "cells": 128, "mean_from_the_stack_with_no_layer": -0.145}, "r2SCAN": {"vacuum_step_hafnia_less_silica_eV": -0.453, "slab_gap_eV": 4.168, "highest_filled_state_shares": {"O": 0.95, "Si": 0.0, "Hf": 0.04, "La": 0.02}, "lowest_empty_state_shares": {"O": 0.54, "Si": 0.06, "Hf": 0.11, "La": 0.29}, "threshold_shift_V": -1.215, "largest_force_left_eV_per_angstrom": 0.099, "dopants": {"La": {"effective_coordination_number": 5.01, "oxygen_bond_angstrom": 2.386, "share_of_its_oxygens_on_Si": 0.33, "share_of_its_oxygens_on_Hf": 0.83}}, "Si_O_Si_bridges": 45, "oxygens_on_one_Si": 6, "O_O_bonds": 0}, "structure_from_the_learned_potentials": {"cell_angstrom": [10.5, 10.5, 28.0], "elements": "O O O Si O O Si O O Si Si Si O O Si Si O Si O Si O Si Si Si O O Si O Si O O O Si Si O O Si O O Si O O Si O O O O O O O O O O Si O Si Si O O Si O O O O O O O O Si O O O O O O O Hf Hf Hf Hf Hf Hf O Hf O Hf O O O O Hf O Hf O O O Hf O O Hf O O O O O O Hf Hf O O O O Hf Hf O O O O O O O O O O Hf O O O O O Hf Hf Hf Hf O Hf O Hf O O O O O Hf La La O O O O La O La O", "tags": "1001000010000011101111011111001000101000010000101111001100011000011101012112222121111112122211222211221111112121212121112122212122112222121212211111111111", "positions_angstrom": [[1.42, 10.457, 12.912], [1.394, 6.51, 7.498], [8.62, 4.161, 5.241], [0.493, 6.416, 11.068], [8.257, 10.079, 8.781], [5.277, 7.773, 5.713], [3.845, 8.242, 6.281], [9.301, 0.424, 6.679], [4.919, 8.219, 10.298], [4.896, 7.31, 8.992], [1.675, 0.043, 8.867], [8.517, 4.153, 8.369], [9.757, 8.275, 7.412], [2.667, 0.768, 7.83], [7.906, 9.997, 10.396], [7.18, 2.14, 11.077], [5.794, 2.234, 12.014], [6.628, 7.547, 6.567], [4.321, 5.934, 9.722], [2.592, 0.323, 11.936], [4.052, 2.227, 9.977], [7.933, 5.601, 13.734], [4.367, 3.67, 6.284], [5.267, 9.146, 11.583], [8.578, 8.772, 11.257], [10.134, 5.062, 11.41], [8.555, 4.721, 11.224], [0.091, 7.452, 12.274], [2.022, 5.938, 6.116], [6.277, 7.185, 8.134], [8.522, 2.134, 17.275], [3.202, 4.806, 6.149], [3.911, 0.792, 6.819], [8.727, 9.536, 7.33], [6.566, 2.488, 9.598], [3.847, 7.892, 7.885], [9.234, 8.268, 12.69], [3.892, 2.138, 5.861], [4.679, 3.568, 7.873], [0.535, 7.675, 8.219], [0.061, 2.708, 6.41], [8.228, 3.219, 11.654], [7.195, 4.681, 5.912], [7.486, 8.92, 6.499], [1.434, 8.998, 8.463], [0.747, 5.16, 5.399], [6.326, 10.076, 10.755], [3.81, 9.864, 6.038], [0.088, 7.073, 9.661], [8.266, 0.934, 11.048], [4.049, 6.738, 12.398], [3.131, 1.878, 12.353], [7.202, 4.192, 7.449], [10.064, 4.243, 6.061], [8.337, 7.23, 13.709], [3.647, 5.76, 11.213], [5.148, 2.332, 8.802], [7.341, 6.294, 5.85], [0.371, 0.977, 8.666], [4.272, 2.661, 11.505], [2.125, 0.199, 10.389], [2.702, 7.331, 5.526], [9.688, 4.899, 7.512], [8.979, 2.593, 8.486], [5.714, 4.137, 5.434], [2.012, 5.892, 11.101], [4.004, 4.237, 11.753], [8.202, 4.974, 9.69], [9.943, 1.676, 7.534], [3.02, 6.183, 15.068], [5.21, 1.019, 7.815], [3.947, 9.955, 12.022], [10.038, 1.004, 22.759], [10.018, 9.911, 19.107], [8.113, 9.946, 16.952], [1.289, 3.398, 20.743], [3.042, 4.815, 21.224], [1.289, 2.152, 22.331], [8.295, 7.397, 22.334], [8.298, 3.179, 15.474], [6.541, 4.816, 21.224], [6.675, 0.852, 17.44], [6.605, 9.909, 19.122], [9.947, 5.995, 17.557], [0.669, 5.093, 16.311], [6.427, 6.045, 17.108], [10.03, 2.423, 14.857], [8.3, 8.646, 20.751], [6.499, 4.683, 19.03], [1.291, 5.925, 20.944], [10.042, 10.061, 21.237], [1.292, 8.647, 20.751], [2.829, 5.512, 17.027], [9.824, 4.647, 19.039], [10.045, 8.693, 22.713], [3.04, 8.695, 22.707], [8.29, 2.15, 22.329], [3.039, 3.447, 22.699], [6.867, 4.716, 14.593], [4.272, 7.451, 14.275], [10.04, 3.446, 22.704], [4.79, 0.677, 20.94], [6.564, 2.153, 18.943], [3.135, 9.507, 18.85], [6.766, 1.77, 15.476], [1.521, 6.919, 17.759], [4.997, 8.51, 18.641], [3.335, 10.338, 16.572], [4.792, 5.929, 20.936], [9.264, 4.804, 14.196], [6.538, 3.446, 22.695], [2.736, 3.766, 15.881], [3.038, 10.063, 21.233], [8.35, 8.681, 18.558], [3.045, 6.252, 22.752], [8.39, 7.229, 16.822], [8.292, 0.673, 20.945], [5.148, 4.4, 16.86], [8.176, 4.675, 16.97], [5.331, 9.69, 16.96], [3.04, 1.007, 22.755], [4.583, 1.675, 17.342], [1.288, 0.675, 20.946], [4.788, 3.403, 20.74], [6.54, 10.064, 21.232], [4.411, 6.863, 17.634], [6.542, 6.253, 22.751], [6.691, 7.366, 18.655], [8.296, 3.397, 20.743], [8.293, 5.926, 20.94], [1.13, 8.727, 18.614], [4.836, 3.348, 18.591], [4.789, 2.152, 22.325], [4.793, 7.399, 22.33], [10.041, 6.251, 22.756], [10.042, 4.812, 21.228], [5.844, 8.612, 13.0], [1.292, 7.398, 22.335], [5.917, 7.1, 15.418], [6.543, 8.695, 22.704], [3.211, 4.514, 18.874], [4.791, 8.651, 20.748], [6.538, 1.006, 22.753], [8.173, 3.469, 18.696], [0.482, 0.302, 14.892], [4.535, 2.804, 15.097], [9.937, 7.466, 18.905], [2.798, 1.166, 15.276], [1.393, 9.784, 16.889], [9.296, 9.471, 13.75], [7.261, 8.965, 15.049], [7.571, 5.591, 12.134], [1.074, 4.271, 14.364], [3.542, 9.053, 15.081]]}, "structure_after_r2SCAN": {"cell_angstrom": [10.5, 10.5, 28.0], "elements": "O O O Si O O Si O O Si Si Si O O Si Si O Si O Si O Si Si Si O O Si O Si O O O Si Si O O Si O O Si O O Si O O O O O O O O O O Si O Si Si O O Si O O O O O O O O Si O O O O O O O Hf Hf Hf Hf Hf Hf O Hf O Hf O O O O Hf O Hf O O O Hf O O Hf O O O O O O Hf Hf O O O O Hf Hf O O O O O O O O O O Hf O O O O O Hf Hf Hf Hf O Hf O Hf O O O O O Hf La La O O O O La O La O", "tags": "1001000010000011101111011111001000101000010000101111001100011000011101012112222121111112122211222211221111112121212121112122212122112222121212211111111111", "positions_angstrom": [[1.485, 10.412, 12.925], [1.394, 6.51, 7.498], [8.62, 4.161, 5.241], [0.511, 6.522, 11.116], [8.257, 10.079, 8.781], [5.277, 7.773, 5.713], [3.845, 8.242, 6.281], [9.301, 0.424, 6.679], [5.041, 8.277, 10.24], [4.896, 7.31, 8.992], [1.675, 0.043, 8.867], [8.517, 4.153, 8.369], [9.757, 8.275, 7.412], [2.667, 0.768, 7.83], [7.915, 10.17, 10.372], [7.138, 2.295, 11.097], [5.747, 2.322, 12.013], [6.628, 7.547, 6.567], [4.285, 5.981, 9.759], [2.599, 0.33, 11.91], [4.041, 2.276, 9.961], [7.965, 6.007, 13.618], [4.367, 3.67, 6.284], [5.332, 9.28, 11.466], [8.623, 8.989, 11.231], [10.188, 5.132, 11.399], [8.59, 4.872, 11.22], [0.071, 7.602, 12.266], [2.022, 5.938, 6.116], [6.277, 7.185, 8.134], [8.632, 2.803, 17.183], [3.202, 4.806, 6.149], [3.911, 0.792, 6.819], [8.727, 9.536, 7.33], [6.554, 2.578, 9.592], [3.847, 7.892, 7.885], [9.286, 8.548, 12.669], [3.892, 2.138, 5.861], [4.679, 3.568, 7.873], [0.535, 7.675, 8.219], [0.061, 2.708, 6.41], [8.101, 3.433, 11.729], [7.195, 4.681, 5.912], [7.486, 8.92, 6.499], [1.434, 8.998, 8.463], [0.747, 5.16, 5.399], [6.312, 10.276, 10.629], [3.81, 9.864, 6.038], [0.117, 7.088, 9.667], [8.257, 1.114, 11.041], [4.232, 6.823, 12.406], [3.077, 1.886, 12.258], [7.202, 4.192, 7.449], [10.064, 4.243, 6.061], [8.319, 7.618, 13.676], [3.681, 5.851, 11.288], [5.148, 2.332, 8.802], [7.341, 6.294, 5.85], [0.371, 0.977, 8.666], [4.219, 2.712, 11.495], [2.096, 0.191, 10.381], [2.702, 7.331, 5.526], [9.688, 4.899, 7.512], [8.979, 2.593, 8.486], [5.714, 4.137, 5.434], [2.045, 6.052, 11.261], [3.948, 4.288, 11.806], [8.233, 4.998, 9.672], [9.943, 1.676, 7.534], [3.177, 6.679, 14.99], [5.21, 1.019, 7.815], [3.942, 9.936, 11.933], [10.179, 1.803, 22.618], [10.161, 10.668, 18.949], [8.232, 10.642, 16.785], [1.43, 4.196, 20.602], [3.182, 5.613, 21.083], [1.43, 2.951, 22.19], [8.436, 8.195, 22.193], [8.398, 3.736, 15.369], [6.682, 5.614, 21.082], [6.777, 1.551, 17.325], [6.736, 10.679, 18.985], [10.049, 6.739, 17.424], [0.776, 5.855, 16.173], [6.53, 6.742, 17.126], [10.117, 2.901, 14.757], [8.441, 9.445, 20.61], [6.623, 5.432, 18.908], [1.432, 6.724, 20.803], [10.183, 10.86, 21.096], [1.433, 9.445, 20.61], [2.907, 6.198, 16.971], [9.939, 5.402, 18.888], [10.186, 9.492, 22.572], [3.181, 9.494, 22.566], [8.431, 2.948, 22.188], [3.179, 4.246, 22.558], [6.879, 5.086, 14.39], [4.397, 7.938, 14.16], [10.18, 4.244, 22.563], [4.93, 1.475, 20.799], [6.672, 2.909, 18.803], [3.26, 10.257, 18.696], [6.834, 2.395, 15.356], [1.62, 7.633, 17.659], [5.103, 9.25, 18.518], [3.477, 11.001, 16.365], [4.933, 6.728, 20.795], [9.315, 5.261, 14.111], [6.679, 4.245, 22.554], [2.804, 4.348, 15.984], [3.179, 10.862, 21.092], [8.479, 9.434, 18.435], [3.186, 7.051, 22.611], [8.449, 7.941, 16.73], [8.433, 1.472, 20.804], [5.254, 5.095, 16.78], [8.258, 5.355, 16.813], [5.483, 10.372, 16.815], [3.181, 1.805, 22.614], [4.699, 2.355, 17.216], [1.429, 1.473, 20.805], [4.928, 4.202, 20.599], [6.681, 10.863, 21.091], [4.517, 7.569, 17.583], [6.683, 7.052, 22.61], [6.806, 8.135, 18.592], [8.437, 4.196, 20.602], [8.434, 6.725, 20.799], [1.26, 9.462, 18.488], [4.933, 4.037, 18.478], [4.93, 2.951, 22.184], [4.934, 8.198, 22.189], [10.182, 7.05, 22.615], [10.183, 5.611, 21.087], [5.976, 8.868, 12.879], [1.433, 8.196, 22.194], [6.001, 7.609, 15.338], [6.684, 9.494, 22.563], [3.343, 5.251, 18.798], [4.932, 9.45, 20.607], [6.679, 1.805, 22.612], [8.296, 4.198, 18.558], [0.535, 0.766, 14.762], [4.692, 3.581, 15.019], [10.055, 8.217, 18.767], [2.896, 1.792, 15.071], [1.543, 10.423, 16.704], [9.378, 9.806, 13.668], [7.332, 9.496, 14.992], [7.72, 5.956, 12.0], [1.198, 4.726, 14.384], [3.774, 9.596, 14.982]]}, "run_times": ["melt and quench of 2 cells with the learned potential PET-MAD, 64 runs (154 atoms): 1,943 to 4,357 s each on 4 vCPUs (AMD EPYC, Intel Xeon).", "r²SCAN relaxation, 128 runs (154 atoms): 103 to 865 s each on 16 vCPUs (AMD EPYC, Intel Xeon).", "HSE06 single point, 4 runs (154 atoms): 361 to 417 s each on 16 vCPUs (AMD EPYC)."]}